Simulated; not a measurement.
{"film": "amorphous In–Ga–Zn oxide (In:Ga:Zn = 4:1:1)", "defect": "one added H", "method": "Plane-wave PAW DFT in VASP 6.6.1, with the potentials In_d, Ga_d_GW, Zn, O and H, at 450 eV, in a periodic amorphous cell of about 72 metal atoms, made self-consistent at the one k-point (¼, ¼, ¼). Each run begins with a rough one in PBEsol, which in a charged cell gives a BRMIX warning, as it starts from neutral atoms. Every run is a single point at a structure that r²SCAN relaxed in our DFT code, in a cell that a learned potential had quenched. A defect's structure is a minimum from a search about one site. It needn't be the lowest there, nor its charge the stable one. The cell has one defect for about 100 O, and a uniform background cancels any charge. Its O are matched to the perfect film's by the least movement, which also names any vacant site, and a distance from the defect is from the nearest of that site and its H. r²SCAN and LAK are meta-GGAs, and HSE06 is a screened hybrid. A shift is a core electron's binding energy, as XPS sees it, less its element's mean in the perfect cell. An initial-state shift has no hole, and is that of the depth of r²SCAN's 1s level, for the metals too. A shift with the hole comes from the cost in total energy of taking an electron from one atom's O 1s, In 3d, Ga 2p or Zn 2p shell and out of the cell, while the valence electrons relax, without spin, and the atoms and the other core electrons are held. That cost less the 1s level's depth is set against its mean over eight O, or two atoms of that metal, drawn at random from the perfect cell, and the difference is added to the initial-state shift. A defect's cell is aligned with the perfect one on the levels of the half of the atoms that lie furthest from the defect. The atoms described are any hydroxyl's O, the nearest metal to any H on metal and, where electrons are trapped, the nearby metal or pair of metals whose spheres gain most s electrons in r²SCAN. Beside an H, those must also match the metals that hold the electrons in our DFT code. If that leaves no O or no metal, the most changed one is added, which is that within 4 Å whose 1s level the defect moves most, up or down. In, Ga and Zn count as bonded to O within 2.65, 2.35 and 2.5 Å, and to H within 2.45, 2.2 and 2.25, and H to O within 1.3.", "film's_making": "The film is modelled by 7 cubic, periodic and stoichiometric cells of 174 atoms, with no surface and no hydrogen of their own. A learned potential cooled each from a melt, at 10 K/ps from 1,900 to 700 K, at no pressure. 1 more of this film's cells was dropped for beginning to crystallise. r²SCAN relaxed the cells to zero pressure, though a cube keeps a shear stress of about 1 GPa, and aged them: it put a vacancy (neutral, and +2) or a proton at each O, or a hydride beside each metal atom, relaxed, undid that and relaxed again, and kept any form that was over 0.04 eV lower with no O–O or metal–metal bond. A wider search can still find lower ones. A sputtered or ALD film isn't made so, and its structure may differ.", "known_errors": "An initial-state shift can have the wrong sign beside a defect: in our first 450 or so defects, r²SCAN's hole added 0.4 to 1.0 eV at a hydroxyl, and took 0.3 to 1.0 eV from a metal with trapped electrons, 0.2 ± 0.1 from a hydride's metal and 0.1 ± 0.2 from an O beside a vacancy. Beside a charged defect that was alone, with no free carriers, the shifts would be roughly 0.2 eV higher for each positive charge and lower for each negative one, which can be 100% of them, and that isn't added. The few drawn atoms leave the zero of the shifts with a hole unsure by about 0.04 eV, or 8% of a shift of 0.5 eV. In five defects' cells, a cutoff of 600 eV or four k-points moved r²SCAN's shifts by at most 0.01 eV, or 2% of their mean size. Between gases, such shifts were within about 5% of those of PySCF with all electrons, though each metal had only two or three gases. No larger cell was tried, and no second code has repeated a film.", "lab_check": "Against hydroxyls' measured O 1s shifts in eight crystalline hydroxides and oxyhydroxides, r²SCAN's were 14% (0.16 eV) off on average, mostly too small, which passes our bar of 25%. LAK's and HSE06's were 12% off. In amorphous InGaZnO₄, ZnGa₂O₄ and ZnAl₂O₄, seven separations of O 1s from a metal's line, less the same in that metal's own oxide, were 92% (0.23 eV) off in r²SCAN, which misses that bar, though the sources themselves scatter by 0.1 to 0.3 eV. The shifts of metal–metal bonds in GaSe and InSe had the right sign and were 33% too small, but are too few for a test. No shift at a vacancy or a hydride was checked.", "series": "XPS shifts: added H atoms in amorphous In–Ga–Zn oxide (In:Ga:Zn = 4:1:1)", "cell": {"name": "cell 3, site 165", "atoms_with_no_defect": "In48 Ga12 Zn12 O102", "side_Å": 13.18, "film's_density_g/cm³": 6.37}, "charge": "+1", "hydrogen_is": "a hydroxyl", "atoms_within_4_Å_of_the_defect_or_described_below,_by_their_numbers_in_this_cell,_xyz_in_Å": "H 174: 0.00 0.00 0.00; O 107: 0.79 0.35 0.54; O 148: -1.44 -0.27 -0.57; Zn 67: -0.66 1.51 1.42; Zn 65: -0.40 -1.31 -1.87; O 131: 1.40 -0.32 -2.15; In 38: 1.82 -1.23 1.59; In 44: 2.47 0.98 -0.67; In 32: -2.15 -1.44 0.98; O 88: -0.02 -2.33 1.48; Zn 62: -1.76 1.26 -1.80; O 161: -1.48 -0.08 2.46; O 75: -1.34 2.56 -0.11; O 165: 2.37 -2.32 -0.24; O 114: 1.78 2.96 -0.01; O 156: -0.88 -3.12 -1.35; O 123: -1.05 -0.27 -3.41; O 140: 3.42 0.31 1.19; O 125: -0.32 2.32 -2.80; Ga 53: 2.72 -1.63 -1.95; O 87: 0.24 2.49 2.84; O 126: 1.25 -0.59 3.56; In 35: 0.20 3.70 -1.29", "about_this_form": ["The film doesn't go back once this defect is undone, so its changes include a lasting rearrangement."], "atoms": [{"line": "O 1s of atom 107", "is": "a hydroxyl's O", "neighbours_(and_how_many_O_each_metal_has)": "Zn at 2.05 Å (4 O), In at 2.16 Å (6 O), In at 2.16 Å (6 O); H at 1.015 Å", "from_the_defect_Å": 1.01, "in_the_perfect_film": "Zn at 1.97 Å (4 O), Zn at 2.06 Å (4 O), In at 2.13 Å (6 O), In at 2.14 Å (6 O)", "moved_from_there_Å": 0.39, "initial-state_shift_in_r²SCAN_eV": 0.63, "of_which_the_change_from_the_perfect_film_eV": 0.66, "shift_with_the_hole_eV": {"r²SCAN": 1.22, "LAK": 1.33, "HSE06": 1.21}}, {"line": "In 3d of atom 38", "is": "the most changed metal within 4 Å", "neighbours": "O at 2.15, 2.15, 2.16, 2.18, 2.20 and 2.25 Å; nearest metal Ga at 3.14 Å", "from_the_defect_Å": 2.71, "in_the_perfect_film": "O at 2.08, 2.13, 2.15, 2.18, 2.27 and 2.27 Å; nearest metal Ga at 3.13 Å", "moved_from_there_Å": 0.05, "initial-state_shift_in_r²SCAN_eV": 0.17, "of_which_the_change_from_the_perfect_film_eV": 0.39, "shift_with_the_hole_eV": {"r²SCAN": 0.14, "LAK": 0.18, "HSE06": 0.16}}], "other_atoms_within_4_Å": {"columns": "the atom (and its neighbours), its distance from the defect in Å, its initial-state shift in r²SCAN, and the change in that from the perfect film, in eV", "rows": ["O 148 (InZn2) 1.57 -0.33 -0.01", "Zn 67 (4 O) 2.18 -0.13 0.04", "Zn 65 (4 O) 2.31 0.04 0.14", "O 131 (In2GaZn) 2.59 0.53 0.16", "In 44 (6 O) 2.74 0.55 0.12", "In 32 (6 O, was 5 O) 2.76 0.29 0.09", "O 88 (In4, was In3) 2.76 0.09 0.78", "Zn 62 (5 O, was 4 O) 2.82 -0.34 -0.08", "O 161 (In3Zn) 2.88 0.18 -0.10", "O 75 (In2Zn2) 2.89 -0.25 -0.23", "O 165 (In2Ga, was In3Ga) 3.33 0.18 0.20", "O 114 (In3Zn) 3.45 0.23 -0.06", "O 156 (In3Zn) 3.51 0.09 0.19", "O 123 (In2Zn2, was In3) 3.58 -0.28 0.35", "O 140 (In2Ga2) 3.63 0.40 0.05", "O 125 (In3Zn) 3.65 0.11 -0.18", "Ga 53 (4 O) 3.73 0.14 0.16", "O 87 (InZn3) 3.78 -0.13 0.02", "O 126 (In3Zn) 3.82 0.38 0.25", "In 35 (6 O) 3.92 0.11 -0.17"]}, "initial-state_shifts_in_r²SCAN_of_the_cell's_101_O_other_than_a_hydroxyl's": {"mean_change_from_the_perfect_film_of_the_13_within_4_Å_eV": 0.11, "greatest_eV": {"here": 0.87, "at_the_same_sites_in_the_perfect_film": 0.9}, "number_over_+0.8_eV": {"here": 3, "at_the_same_sites_in_the_perfect_film": 2}}, "rough_addition_to_the_shifts_beside_the_defect_if_it_were_alone,_with_no_background_or_free_carriers,_as_a_point_charge_in_the_film's_calculated_static_permittivity_eV": 0.18, "mean_seconds_for_one_hole_on_16_vCPUs,_with_the_last_two_starting_from_r²SCAN's_orbitals": {"the start in PBEsol": 214, "r²SCAN": 368, "LAK": 509, "HSE06": 2366}, "run_times": ["r²SCAN ground state, with core levels and field gradients, in VASP, 2 runs (174 to 175 atoms): 561 to 616 s each on 16 vCPUs (AMD EPYC, Intel Xeon).", "single points with a core hole in r²SCAN, then LAK, then HSE06, in VASP, 2 runs (175 atoms): 2,944 to 3,972 s each on 16 vCPUs (AMD EPYC, Intel Xeon).", "LAK ground state, with core levels and field gradients, in VASP (175 atoms): 528 s on 16 vCPUs (AMD EPYC).", "HSE06 ground state, with core levels and field gradients, in VASP (175 atoms): 2,580 s on 16 vCPUs (Intel Xeon)."]}